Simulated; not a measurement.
{"material": "KNbO₃/LaScO₃ on LaScO₃(001)", "family": "junctions of perovskite oxides", "design": {"substrate": "LaScO3", "face": "001", "first": "KNbO3", "second": "LaScO3"}, "junction": "KNbO₃/LaScO₃ on LaScO₃(001)", "structure": "perovskite", "substrate": "LaScO₃", "face": "(001)", "method": {"program": "dft", "version": "0.2.0 for most permittivities and relaxations of superlattices", "settings": "PAW at 520 eV. Each layer is relaxed in r²SCAN as a strained bulk crystal. Its band edges are those of a dielectric-dependent hybrid, which is PBE0 with its share of exact exchange set once to the inverse of the layer's electronic permittivity in r²SCAN. r²SCAN adds the shifts from a finer k-mesh and from spin–orbit coupling. The potentials at the atoms of an r²SCAN superlattice line up the two layers, whose middles are held while the interfaces relax, and the barriers are the mean of its two interfaces'."}, "check_against_measurements": {"summary": "The barrier for holes was compared with five measured junctions (Schafranek et al., 2011; Treske et al., 2015; Baniecki et al., 2017; Kim et al., 2019; Hoffmann et al., 2026), which are too few for a verdict. Two of the five are photoemission values that their authors think 0.3 and 0.4 eV too small, and two more junctions were left out since laboratories disagree. Its mean error was 0.58 eV in a value, more than the measured values' mean size of 0.34 eV, and 0.43 eV in a change between two junctions, which beats predicting no change (0.73 eV) only through one of the five. Two barriers calculated as 1.1 eV were measured as 0.16 and 0.30 eV, and one calculated as −0.54 eV as 0.15 eV. HSE06, which hadn't been chosen beforehand, did better on the same five, with 0.37 eV in a value and 0.16 eV in a change. The barrier for electrons did worse than predicting no change, with a mean error of 1.2 eV on six junctions, whose values were derived from valence offsets and gaps, or from tunnelling fits that their authors call underestimates (Kim et al., 2017 and 2019; Cho et al., 2021). Alloys and the gaps are unchecked.", "properties": {"barrier for holes": {"bar": "missed, with too few cases, an error in a change of 0.43 eV, against a bar of 0.35 and 0.73 for predicting no change, and an error in a value of 0.58 eV, against a bar of 0.17", "least_change_taken_as_resolved": "0.75 eV"}}, "failed": {"barrier for electrons": "an error in a change of 0.83 eV, against a bar of 0.13 and 0.27 for predicting no change"}}, "warnings": "An alloy is one small ordered cell, the interfaces are undoped, and the atoms don't vibrate. Whether a layer could be grown, or would relax its strain, separate or take another structure, is untested. Each bulk layer keeps a centre of inversion, so a ferroelectric is calculated unpolarised. The superlattice's free planes can polarise. In five junctions with a titanate, barring their moves in the plane changed the r²SCAN line-up by up to 0.05 eV. Relaxed in the DFT code's r²SCAN, eleven alloys' lattice constants lay from 0.1% below to 0.8% above the interpolated ones, so an alloy's strains can be out by that much. Two B cations in equal amounts are in rock-salt order, whose gap may be far from a random alloy's. The layers share an AO plane at one interface and a BO₂ plane at the other, and the barriers are the mean of the two. Those planes leave no charge even where the cations' valences differ, so any electron gas is left out.", "definitions": "The barrier for electrons is the second layer's conduction edge less the first's, and that for holes is the first's valence edge less the second's. Of the four methods, the last is the result, and the only one that the check against measurements speaks of. The substrate only sets the lattice in the plane. Strain is positive under tension, against a lattice that in an alloy is interpolated linearly between calculated ones.", "barriers_from_the_first_layer_into_the_second_eV": {"r²SCAN": {"electrons": 2.55, "holes": 0.029}, "HSE06": {"electrons": 3.012, "holes": 0.035}, "dielectric-dependent hybrid": {"electrons": 3.063, "holes": 0.287}, "that hybrid with spin–orbit coupling": {"electrons": 3.105, "holes": 0.278}}, "calculated_alignment": "straddling (type I)", "layers": [{"material": "KNbO₃", "is_an_ordered_model_of_an_alloy": false, "strains_along_the_cell_vectors_in_the_plane_percent": [1.43, 1.43], "principal_strains_in_the_plane_percent": [1.43, 1.43], "strain_along_the_growth_percent": -0.52, "mean_bonds_A": {"Nb–O": 2.014}, "mean_B_O_B_angles_degrees": {"in the plane": 180.0, "across the plane": 180.0}, "electronic_permittivity_r2scan": 5.81, "share_of_exact_exchange": 0.172, "orbitals_of_the_edges_r2scan": {"valence": {"O 2p": 1.0}, "conduction": {"Nb 4d": 1.0}}, "gap_eV": {"r²SCAN": 1.857, "HSE06": 2.728, "dielectric-dependent hybrid": 2.822, "that hybrid with spin–orbit coupling": 2.785}, "structure_before_relaxing_A": {"symbols": ["O", "O", "O", "O", "O", "O", "O", "O", "O", "O", "O", "O", "Nb", "Nb", "Nb", "Nb", "K", "K", "K", "K"], "cell": [[5.733, 0.0, 0.0], [0.0, 5.733, 0.0], [0.0, 0.0, 7.924057]], "positions": [[1.289925, 1.576575, -0.19813], [4.156425, 1.289925, 0.19813], [1.576575, 4.443075, -0.19813], [4.443075, 4.156425, 0.19813], [0.286609, 0.0, 1.981014], [2.579891, 2.8665, 1.981014], [1.289925, 1.576575, 4.160158], [4.156425, 1.289925, 3.763899], [1.576575, 4.443075, 4.160158], [4.443075, 4.156425, 3.763899], [-0.286609, 0.0, 5.943043], [3.153109, 2.8665, 5.943043], [0.0, 0.0, 0.0], [2.8665, 2.8665, 0.0], [0.0, 0.0, 3.962029], [2.8665, 2.8665, 3.962029], [2.8665, 0.0, 1.981014], [0.0, 2.8665, 1.981014], [2.8665, 0.0, 5.943043], [0.0, 2.8665, 5.943043]]}, "structure_after_relaxing_A": {"symbols": ["O", "O", "O", "O", "O", "O", "O", "O", "O", "O", "O", "O", "Nb", "Nb", "Nb", "Nb", "K", "K", "K", "K"], "cell": [[5.733, 0.0, 0.0], [0.0, 5.733, 0.0], [0.0, 0.0, 7.950226]], "positions": [[1.433238, 1.433248, 7.949945], [4.299738, 1.433252, 0.000281], [1.433262, 4.299748, 7.949945], [4.299762, 4.299752, 0.000281], [0.000409, -3e-06, 1.987557], [2.866091, 2.866497, 1.987557], [1.433238, 1.433248, 3.975394], [4.299738, 1.433252, 3.974832], [1.433262, 4.299748, 3.975394], [4.299762, 4.299752, 3.974832], [5.732591, 3e-06, 5.96267], [2.866909, 2.866503, 5.96267], [-0.0, -0.0, 0.0], [2.8665, 2.8665, 0.0], [-0.0, 0.0, 3.975113], [2.8665, 2.8665, 3.975113], [2.866489, -2e-06, 1.987557], [1.1e-05, 2.866498, 1.987557], [2.866511, 2e-06, 5.96267], [-1.1e-05, 2.866502, 5.96267]]}}, {"material": "LaScO₃", "is_an_ordered_model_of_an_alloy": false, "strains_along_the_cell_vectors_in_the_plane_percent": [0.0, 0.0], "principal_strains_in_the_plane_percent": [0.0, 0.0], "strain_along_the_growth_percent": -0.12, "mean_bonds_A": {"Sc–O": 2.104}, "mean_B_O_B_angles_degrees": {"in the plane": 149.3, "across the plane": 147.5}, "electronic_permittivity_r2scan": 4.64, "share_of_exact_exchange": 0.216, "orbitals_of_the_edges_r2scan": {"valence": {"O 2p": 0.96, "La 5p": 0.011, "La 5d": 0.019, "La 4f": 0.006}, "conduction": {"O 2p": 0.022, "Sc 3d": 0.63, "La 5d": 0.099, "La 4f": 0.249}}, "gap_eV": {"r²SCAN": 4.437, "HSE06": 5.776, "dielectric-dependent hybrid": 6.172, "that hybrid with spin–orbit coupling": 6.168}, "structure_before_relaxing_A": {"symbols": ["O", "O", "O", "O", "O", "O", "O", "O", "O", "O", "O", "O", "Sc", "Sc", "Sc", "Sc", "La", "La", "La", "La"], "cell": [[5.733, 0.0, 0.0], [0.0, 5.733, 0.0], [0.0, 0.0, 8.107]], "positions": [[1.289925, 1.576575, -0.202692], [4.156425, 1.289925, 0.202692], [1.576575, 4.443075, -0.202692], [4.443075, 4.156425, 0.202692], [0.286626, 0.0, 2.02675], [2.579874, 2.8665, 2.02675], [1.289925, 1.576575, 4.256192], [4.156425, 1.289925, 3.850808], [1.576575, 4.443075, 4.256192], [4.443075, 4.156425, 3.850808], [-0.286626, 0.0, 6.08025], [3.153126, 2.8665, 6.08025], [0.0, 0.0, 0.0], [2.8665, 2.8665, 0.0], [0.0, 0.0, 4.0535], [2.8665, 2.8665, 4.0535], [2.8665, 0.0, 2.02675], [0.0, 2.8665, 2.02675], [2.8665, 0.0, 6.08025], [0.0, 2.8665, 6.08025]]}, "structure_after_relaxing_A": {"symbols": ["O", "O", "O", "O", "O", "O", "O", "O", "O", "O", "O", "O", "Sc", "Sc", "Sc", "Sc", "La", "La", "La", "La"], "cell": [[5.733, 0.0, 0.0], [0.0, 5.733, 0.0], [0.0, 0.0, 8.097501]], "positions": [[1.182107, 1.69116, 7.6738], [4.048607, 1.17534, 0.423701], [1.684393, 4.55766, 7.6738], [4.550893, 4.04184, 0.423701], [0.56364, 0.175148, 2.024375], [2.30286, 3.041648, 2.024375], [1.182107, 1.69116, 4.472452], [4.048607, 1.17534, 3.625049], [1.684393, 4.55766, 4.472452], [4.550893, 4.04184, 3.625049], [5.16936, -0.175148, 6.073126], [3.43014, 2.691352, 6.073126], [0.0, 0.0, -0.0], [2.8665, 2.8665, -0.0], [0.0, 0.0, 4.048751], [2.8665, 2.8665, 4.048751], [2.921745, -0.229547, 2.024375], [-0.055245, 2.636953, 2.024375], [2.811255, 0.229547, 6.073126], [0.055245, 3.096047, 6.073126]]}}], "superlattice": {"thicknesses_A": {"KNbO₃": 21.9, "LaScO₃": 26.3}, "atoms_held": [1, 3, 6, 8, 11, 14, 17, 20, 23, 26, 29, 31, 34, 36, 39, 42, 45, 48, 51, 53, 56, 59, 63, 66, 70, 73, 76, 79, 82, 85, 89, 92, 95, 98, 102, 105, 108, 111, 115, 118], "structure_before_relaxing_A": {"symbols": ["O", "O", "O", "O", "O", "O", "O", "O", "O", "O", "O", "O", "O", "O", "O", "O", "O", "O", "O", "O", "O", "O", "O", "O", "O", "O", "O", "O", "O", "O", "O", "O", "O", "Nb", "Nb", "Nb", "Nb", "Nb", "Nb", "Nb", "Nb", "Nb", "Nb", "Nb", "K", "K", "K", "K", "K", "K", "K", "K", "K", "K", "K", "O", "O", "O", "O", "O", "O", "O", "O", "O", "O", "O", "O", "O", "O", "O", "O", "O", "O", "O", "O", "O", "O", "O", "O", "O", "O", "O", "O", "O", "O", "O", "O", "O", "O", "O", "O", "O", "O", "O", "Sc", "Sc", "Sc", "Sc", "Sc", "Sc", "Sc", "Sc", "Sc", "Sc", "Sc", "Sc", "Sc", "La", "La", "La", "La", "La", "La", "La", "La", "La", "La", "La", "La", "La"], "cell": [[5.733, 0.0, 0.0], [0.0, 5.733, 0.0], [0.0, 0.0, 48.18]], "positions": [[1.433238, 1.433248, 48.179719], [1.433238, 1.433248, 7.949945], [1.433238, 1.433248, 15.900171], [4.299738, 1.433252, 7.950507], [4.299738, 1.433252, 15.900733], [1.433262, 4.299748, 48.179719], [1.433262, 4.299748, 7.949945], [1.433262, 4.299748, 15.900171], [4.299762, 4.299752, 7.950507], [4.299762, 4.299752, 15.900733], [0.000409, 5.732997, 1.987557], [0.000409, 5.732997, 9.937783], [0.000409, 5.732997, 17.888009], [2.866091, 2.866497, 1.987557], [2.866091, 2.866497, 9.937783], [2.866091, 2.866497, 17.888009], [1.433238, 1.433248, 3.975394], [1.433238, 1.433248, 11.92562], [1.433238, 1.433248, 19.875846], [4.299738, 1.433252, 3.974832], [4.299738, 1.433252, 11.925058], [4.299738, 1.433252, 19.875284], [1.433262, 4.299748, 3.975394], [1.433262, 4.299748, 11.92562], [1.433262, 4.299748, 19.875846], [4.299762, 4.299752, 3.974832], [4.299762, 4.299752, 11.925058], [4.299762, 4.299752, 19.875284], [5.732591, 3e-06, 5.96267], [5.732591, 3e-06, 13.912896], [2.866909, 2.866503, 5.96267], [2.866909, 2.866503, 13.912896], [2.866909, 2.866503, 21.863122], [-0.0, -0.0, -0.0], [-0.0, -0.0, 7.950226], [-0.0, -0.0, 15.900452], [2.8665, 2.8665, 7.950226], [2.8665, 2.8665, 15.900452], [-0.0, -0.0, 3.975113], [-0.0, -0.0, 11.925339], [-0.0, -0.0, 19.875565], [2.8665, 2.8665, 3.975113], [2.8665, 2.8665, 11.925339], [2.8665, 2.8665, 19.875565], [2.866489, 5.732998, 1.987557], [2.866489, 5.732998, 9.937783], [2.866489, 5.732998, 17.888009], [1.1e-05, 2.866498, 1.987557], [1.1e-05, 2.866498, 9.937783], [1.1e-05, 2.866498, 17.888009], [2.866511, 2e-06, 5.96267], [2.866511, 2e-06, 13.912896], [5.732989, 2.866502, 5.96267], [5.732989, 2.866502, 13.912896], [5.732989, 2.866502, 21.863122], [1.182107, 1.69116, 23.463796], [1.182107, 1.69116, 31.561297], [1.182107, 1.69116, 39.658798], [4.048607, 1.17534, 24.311198], [4.048607, 1.17534, 32.408699], [4.048607, 1.17534, 40.5062], [4.048607, 1.17534, 0.423701], [1.684393, 4.55766, 23.463796], [1.684393, 4.55766, 31.561297], [1.684393, 4.55766, 39.658798], [4.550893, 4.04184, 24.311198], [4.550893, 4.04184, 32.408699], [4.550893, 4.04184, 40.5062], [4.550893, 4.04184, 0.423701], [0.56364, 0.175148, 25.911872], [0.56364, 0.175148, 34.009373], [0.56364, 0.175148, 42.106874], [2.30286, 3.041648, 25.911872], [2.30286, 3.041648, 34.009373], [2.30286, 3.041648, 42.106874], [1.182107, 1.69116, 28.359949], [1.182107, 1.69116, 36.45745], [1.182107, 1.69116, 44.554951], [4.048607, 1.17534, 27.512546], [4.048607, 1.17534, 35.610047], [4.048607, 1.17534, 43.707548], [1.684393, 4.55766, 28.359949], [1.684393, 4.55766, 36.45745], [1.684393, 4.55766, 44.554951], [4.550893, 4.04184, 27.512546], [4.550893, 4.04184, 35.610047], [4.550893, 4.04184, 43.707548], [5.16936, 5.557852, 21.863122], [5.16936, 5.557852, 29.960623], [5.16936, 5.557852, 38.058124], [5.16936, 5.557852, 46.155625], [3.43014, 2.691352, 29.960623], [3.43014, 2.691352, 38.058124], [3.43014, 2.691352, 46.155625], [-0.0, -0.0, 23.887497], [-0.0, -0.0, 31.984998], [-0.0, -0.0, 40.082499], [2.8665, 2.8665, 23.887497], [2.8665, 2.8665, 31.984998], [2.8665, 2.8665, 40.082499], [2.8665, 2.8665, -0.0], [-0.0, -0.0, 27.936248], [-0.0, -0.0, 36.033749], [-0.0, -0.0, 44.13125], [2.8665, 2.8665, 27.936248], [2.8665, 2.8665, 36.033749], [2.8665, 2.8665, 44.13125], [2.921745, 5.503453, 25.911872], [2.921745, 5.503453, 34.009373], [2.921745, 5.503453, 42.106874], [5.677755, 2.636953, 25.911872], [5.677755, 2.636953, 34.009373], [5.677755, 2.636953, 42.106874], [2.811255, 0.229547, 21.863122], [2.811255, 0.229547, 29.960623], [2.811255, 0.229547, 38.058124], [2.811255, 0.229547, 46.155625], [0.055245, 3.096047, 29.960623], [0.055245, 3.096047, 38.058124], [0.055245, 3.096047, 46.155625]]}, "structure_after_relaxing_A": {"symbols": ["O", "O", "O", "O", "O", "O", "O", "O", "O", "O", "O", "O", "O", "O", "O", "O", "O", "O", "O", "O", "O", "O", "O", "O", "O", "O", "O", "O", "O", "O", "O", "O", "O", "Nb", "Nb", "Nb", "Nb", "Nb", "Nb", "Nb", "Nb", "Nb", "Nb", "Nb", "K", "K", "K", "K", "K", "K", "K", "K", "K", "K", "K", "O", "O", "O", "O", "O", "O", "O", "O", "O", "O", "O", "O", "O", "O", "O", "O", "O", "O", "O", "O", "O", "O", "O", "O", "O", "O", "O", "O", "O", "O", "O", "O", "O", "O", "O", "O", "O", "O", "O", "Sc", "Sc", "Sc", "Sc", "Sc", "Sc", "Sc", "Sc", "Sc", "Sc", "Sc", "Sc", "Sc", "La", "La", "La", "La", "La", "La", "La", "La", "La", "La", "La", "La", "La"], "cell": [[5.733, 0.0, 0.0], [0.0, 5.733, 0.0], [0.0, 0.0, 48.18]], "positions": [[1.301536, 1.477217, 47.743498], [1.433238, 1.433248, 7.949945], [1.388625, 1.420892, 15.882408], [4.299738, 1.433252, 7.950507], [4.260037, 1.456812, 15.922368], [1.474026, 4.444272, 47.732], [1.433262, 4.299748, 7.949945], [1.393569, 4.317622, 15.881073], [4.299762, 4.299752, 7.950507], [4.252701, 4.286283, 15.925383], [0.147105, 5.753759, 1.940186], [0.000409, 5.732997, 9.937783], [0.038529, 5.715108, 17.889344], [2.760634, 2.913484, 2.054819], [2.866091, 2.866497, 9.937783], [2.759707, 2.84606, 17.884694], [1.44273, 1.450219, 4.019112], [1.433238, 1.433248, 11.92562], [1.439351, 1.373959, 20.037534], [4.292989, 1.457931, 3.938004], [4.299738, 1.433252, 11.925058], [4.283716, 1.399106, 19.764212], [1.414344, 4.339513, 4.021996], [1.433262, 4.299748, 11.92562], [1.500588, 4.343829, 20.035169], [4.338348, 4.347723, 3.939128], [4.299762, 4.299752, 11.925058], [4.290294, 4.288622, 19.772977], [5.715827, 0.018975, 5.962347], [5.732591, 3e-06, 13.912896], [2.883759, 2.893871, 5.984171], [2.866909, 2.866503, 13.912896], [3.09559, 2.742094, 21.760258], [-0.063675, 0.025077, 0.026267], [0.0, 0.0, 7.950226], [0.161743, 0.004837, 15.8993], [2.8665, 2.8665, 7.950226], [3.017095, 2.872078, 15.90115], [0.017638, -0.15653, 4.013892], [0.0, 0.0, 11.925339], [-0.0349, 0.162746, 19.887417], [2.858528, 2.692935, 3.941675], [2.8665, 2.8665, 11.925339], [2.891271, 3.049966, 19.876136], [2.876966, 5.671175, 2.004491], [2.866489, 5.732998, 9.937783], [2.893001, 5.780911, 17.856706], [-0.016871, 2.82045, 2.008183], [1.1e-05, 2.866498, 9.937783], [0.042715, 2.910865, 17.873226], [2.874862, -0.03956, 5.986047], [2.866511, 2e-06, 13.912896], [5.729372, 2.825786, 5.985749], [5.732989, 2.866502, 13.912896], [5.757009, 2.976325, 21.929859], [1.366734, 1.545939, 23.613439], [1.182107, 1.69116, 31.561297], [1.182635, 1.690171, 39.658628], [4.119559, 1.185604, 24.173026], [4.048607, 1.17534, 32.408699], [4.049675, 1.180499, 40.510281], [4.257049, 1.305826, 0.023478], [1.819212, 4.617473, 23.564854], [1.684393, 4.55766, 31.561297], [1.680937, 4.557474, 39.657383], [4.545585, 4.08179, 24.349636], [4.550893, 4.04184, 32.408699], [4.545826, 4.047345, 40.512982], [4.455876, 4.239953, 0.012542], [0.552225, 0.144066, 25.929714], [0.56364, 0.175148, 34.009373], [0.555759, 0.177237, 42.095346], [2.324274, 3.045555, 25.921358], [2.30286, 3.041648, 34.009373], [2.302701, 3.045489, 42.09428], [1.196819, 1.689558, 28.357712], [1.182107, 1.69116, 36.45745], [1.134271, 1.72872, 44.508413], [4.066609, 1.186366, 27.487587], [4.048607, 1.17534, 35.610047], [4.015208, 1.144062, 43.738601], [1.694267, 4.556795, 28.36867], [1.684393, 4.55766, 36.45745], [1.72461, 4.601789, 44.504916], [4.572002, 4.03289, 27.522408], [4.550893, 4.04184, 35.610047], [4.580552, 4.009402, 43.756226], [5.386794, 5.69165, 21.782502], [5.169882, 5.561543, 29.963098], [5.16936, 5.557852, 38.058124], [5.27383, 5.637406, 46.129435], [3.437464, 2.687788, 29.963409], [3.43014, 2.691352, 38.058124], [3.327251, 2.729182, 46.118941], [0.079587, -0.040407, 23.917421], [0.0, 0.0, 31.984998], [-0.004137, 0.001331, 40.073823], [2.861495, 2.878624, 23.924879], [2.8665, 2.8665, 31.984998], [2.86635, 2.867722, 40.075069], [2.866627, 2.909327, -0.013566], [0.006619, -0.001348, 27.938162], [0.0, 0.0, 36.033749], [0.017471, -0.008069, 44.106217], [2.8832, 2.875951, 27.939467], [2.8665, 2.8665, 36.033749], [2.837836, 2.860186, 44.114313], [2.938701, 5.529844, 25.875077], [2.921745, 5.503453, 34.009373], [2.914615, 5.500087, 42.102341], [5.696154, 2.640138, 25.897675], [5.677755, 2.636953, 34.009373], [5.676179, 2.632937, 42.106062], [2.852873, 0.255344, 22.031332], [2.811943, 0.231309, 29.958696], [2.811255, 0.229547, 38.058124], [2.839872, 0.184806, 46.144013], [0.062233, 3.096551, 29.950818], [0.055245, 3.096047, 38.058124], [-0.021914, 3.029396, 46.153447]]}}, "run_times": ["r²SCAN relaxation of a strained layer in the DFT code, 4 runs (20 atoms): 23 to 60 s each on 16 vCPUs (AMD EPYC, Intel Xeon).", "r²SCAN bands and permittivity of a strained layer in the DFT code, 2 runs (20 atoms): 54 to 61 s each on 16 vCPUs (AMD EPYC).", "r²SCAN, HSE06, dielectric-dependent hybrid and spin–orbit levels of a strained layer in the DFT code, 2 runs (20 atoms): 97 to 133 s each on 16 vCPUs (AMD EPYC).", "r²SCAN relaxation of the superlattice (120 atoms): 308 s on 16 vCPUs (Intel Xeon)."]}